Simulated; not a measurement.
{"formula": "Na2PbBiCl8", "space_group": "P2/m", "property": "magnetic ground state among collinear orders", "method": {"name": "r²SCAN+rVV10", "program": "dft", "known_error": "On oxides and halides that come out as metals without a U in our tests, it told rightly whether a magnet has a net moment or is an antiferromagnet in 25 of 44, and gave moments to 32 of 38 that have no magnetic order. Its competing phases and elements may have used any of our builds. Put on one zero, their energies agreed within 0.13 meV per atom in nine of ten, but about one magnetic run in fifty ended in another state."}, "notes": ["The values leave out spin–orbit coupling."], "caution": "Some of these results are doubtful; see the notes after them.", "values": {"magnetic_order": "none", "kind_of_order_is_decided_in_this_method": true, "net_moment_μB_per_formula_unit": 0.0}, "structure": {"cell": {"a": 6.163, "b": 8.413, "c": 6.4, "beta": 93.16}, "sites": [["Na", "2i", 0, 0.2562, 0], ["Pb", "1g", 0.5, 0, 0.5], ["Bi", "1h", 0.5, 0.5, 0.5], ["Cl", "2m", 0.2213, 0, 0.1681], ["Cl", "2n", 0.242, 0.5, 0.1539], ["Cl", "4o", 0.2668, 0.2524, 0.6581]], "relaxed_in": "r²SCAN+rVV10", "starting_structure": "a calculated one from the Alexandria database"}, "ground_state": {"method": "r²SCAN+rVV10", "program": "dft", "energy_above_hull_meV_per_atom": 66}, "notes_on_the_results": {"notes": ["No moments survive from a start with parallel spins.", "The ground state's Fermi level lies about 0.3 eV below a gap of about 2.7 eV, with 1 hole between them for every 12 atoms.", "In our runs, under 1% of the halogen-rich crystals that began from a measured structure were metals without moments. So the real crystal may distort, split its valences or take moments, and have a gap, though HSE06 seldom opened one in such a metal's own structure."]}}